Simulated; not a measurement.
{"formula": "YTiSi", "space_group": "P4/nmm", "property": "pair of antisites", "of": {"defect": "Ti and Y on each other's sites", "charge": 0}, "method": {"name": "r²SCAN supercell, relaxed in a fixed cell", "program": "dft", "known_error": "It wasn't checked against measurement; in our tests larger cells changed it by up to 0.52 eV, and may change it by more where the two atoms aren't neighbours or leave their sites."}, "notes": ["Two nearby atoms of unlike elements, from among Si, Ti and Y, were exchanged in a ferromagnetic supercell of 48 atoms that repeats every 11.1 Å, and all atoms were relaxed in the fixed cell.", "The remaining notes are on the crystal's structure and ground state.", "r²SCAN can give a metal moments that are too large, or that the real one lacks, and can choose the wrong order."], "structure": {"origin_choice": 2, "cell": {"a": 4.021, "c": 7.678}, "sites": [["Y", "2c", 0.25, 0.25, 0.3485], ["Ti", "2a", 0.75, 0.25, 0], ["Si", "2c", 0.25, 0.25, 0.7644]], "relaxed_in": "r²SCAN", "starting_structure": "a calculated one from the Materials Project"}, "values": {"energy_to_exchange_two_nearby_atoms_eV": 2.01}, "ground_state": {"method": "r²SCAN", "program": "dft", "energy_above_hull_meV_per_atom": 0, "magnetic_order": "ferromagnetic"}, "notes_on_the_results": {"notes": ["The cheapest pair that stays exchanged is Ti–Y (3.35 Å), whose exchange takes 2.01 eV.", "The mean distance to the atoms that were nearest to each site goes from 2.77 to 2.88 Å with Y on Ti's site (4 Ti and 4 Si) and from 3.02 to 2.98 Å with Ti on Y's site (5 Si, which end at 2.81 to 3.39 Å). Those atoms are each site's nearest before the swap, and needn't be so afterwards.", "The exchanged atoms' moments: Ti −1.1 μB, against +0.7 on its own site. Each is counted in a sphere whose size follows the atom's shortest bond, so part of a change can come from that. It changes the crystal's net moment by −0.65 μB.", "A learned potential (PET-OMat) gave DFT its first guesses, and found no other low minimum by pushing the atoms around this pair, leaving aside any in which it goes back. Also relaxed: Si–Ti (2.70 Å), 1.70 eV higher. That comparison is only on the relaxation's coarser k-points. Si–Y (2.97 Å) doesn't count, since on relaxing one of the two atoms goes back to its own site. A further pair was relaxed only with that potential, which puts Si–Y (3.19 Å) higher, though it can misrank them."]}, "run_times": {"this_property": ["The learned potential PET-OMat, relaxations of a supercell with an antisite pair (48 atoms, 4 defect positions): 24 s on 16 vCPUs (AMD EPYC).", "r²SCAN relaxation in a fixed cell, 4 runs (48 atoms, 16 k-points, spin-polarised): from 62 s (4 steps) to 2.6 min (12 steps) on 16 vCPUs (AMD EPYC), summing to 6.2 min.", "r²SCAN single point, 3 runs (48 atoms, spin-polarised): from 49 s (16 k-points) to 3.7 min (144 k-points) on 16 vCPUs (AMD EPYC), summing to 5.8 min.", "r²SCAN single point, 2 runs (6 atoms, spin-polarised): 10 s (128 k-points) and 40 s (1,152 k-points) on 4 vCPUs (AMD EPYC).", "Together these used 3.4 vCPU-hours.", "Its runs, timed or not, include those on the perfect crystal."]}}